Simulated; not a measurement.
{"material": "amorphous SiO₂/largely crystalline HfO₂ with an oxide layer of 50% La and 50% Ra", "family": "dipole layers between amorphous silica and largely crystalline hafnia", "design": {"dopant": "La", "codopant": "Ra", "share": 50}, "added_cations_1e14_per_cm2": {"La": 3.63, "Ra": 3.63}, "method": "Learned potentials made this structure. NEP89 quenched the two films, and PET-MAD relaxed them, and then, with every mass set to 25 u, melted the middle of the stack at 5000 K, held it at 3200 K for 4.5 ps, cooled it to 1400 K in 9 ps and then to 100 K, and relaxed it. r²SCAN at 500 eV (PAW, Γ point, dipole correction) then relaxed it for up to 12 steps, towards 0.12 eV/Å. Atoms tagged 0 stayed where the potentials put them, and those tagged 2 moved as one body. The undoped stacks' and crystalline oxides' values were calculated beforehand in the DFT code, with the same PAW files. A threshold shift is the vacuum step of a blank, which is the same stack with a layer of HfO₂, less this stack's.", "check_against_measurements": "This method missed its check: for six elements, differences between mean shifts were 0.32 V off, where 0.25 was allowed and predicting no change gives 0.44. That supports a large change's direction, and not its size. The other quantities are unchecked. No measured shift was compared for Ra.", "limits": "There is no silicon channel, gate metal or fixed charge, and the layer was put at the interface by hand. The potentials have no explicit long-range electrostatics. PET-MAD's energies favour large dipoles more than r²SCAN's do, so it probably exaggerates differences between layers. The slab's free faces can set its gap. The melt's height is fixed by an assumed volume for each oxide, which the added thickness mostly repeats.", "note": "This is one small glass. Its step scatters from glass to glass by 0.6 to 1.2 V, depending on the layer, so only the mean of many is a prediction. A state's shares are as the DFT code divides it among the atoms, and another division would give other shares.", "zero_of_the_shifts": "The blank only adds HfO₂ to HfO₂, which should shift nothing, yet its vacuum step lies 0.26 ± 0.05 V from that of the stack with no layer, for an unknown cause. So the zero of these shifts is unsure by about that much, and those from the blank were mostly more negative than the measured ones.", "threshold_shift_of_all_cells_V": {"mean": -1.103, "standard_error": 0.084, "cells": 127, "mean_from_the_stack_with_no_layer": -0.842}, "r2SCAN": {"vacuum_step_hafnia_less_silica_eV": -2.022, "slab_gap_eV": 3.673, "highest_filled_state_shares": {"Si": 0.03, "O": 0.92, "Hf": 0.0, "Ra": 0.05, "La": 0.0}, "lowest_empty_state_shares": {"Si": 0.0, "O": 0.45, "Hf": 0.55, "Ra": 0.0, "La": 0.0}, "threshold_shift_V": 0.328, "largest_force_left_eV_per_angstrom": 0.06, "dopants": {"La": {"effective_coordination_number": 5.25, "oxygen_bond_angstrom": 2.448, "share_of_its_oxygens_on_Si": 0.47, "share_of_its_oxygens_on_Hf": 0.53}, "Ra": {"effective_coordination_number": 6.19, "oxygen_bond_angstrom": 2.799, "share_of_its_oxygens_on_Si": 0.55, "share_of_its_oxygens_on_Hf": 0.5}}, "Si_O_Si_bridges": 40, "oxygens_on_one_Si": 16, "O_O_bonds": 0}, "structure_from_the_learned_potentials": {"cell_angstrom": [10.5, 10.5, 30.0], "elements": "Si O O O O O Si O O O O O Si Si O Si O O O Si O O O Si O Si Si Si O O Si Si O Si Si Si O O O Si Si O Si O O Si O O O O O Si O Si O O O O Si O Si O Si O O O O O O O O O O O O O O O Hf Hf O O O O O Hf Hf Hf Hf O O O O O O O Hf O Hf Hf O Hf O Hf Hf O O O O O Hf O O O O O O Hf O O O Hf O O Hf Hf O Hf O O Hf O Hf Hf O Hf O O O O O O Hf Hf O O Ra O O La O O O La Ra O La O O La Ra Ra", "tags": "110111110011111110000100100001110110001000001000001010101010001011100111111222121221212111212211212222212221112112122112121111122212212211122211111111111111111111", "positions_angstrom": [[0.367, 0.637, 11.241], [5.042, 8.249, 11.849], [5.498, 1.942, 7.856], [7.692, 8.629, 11.653], [1.196, 9.923, 10.489], [2.516, 7.434, 10.752], [2.116, 6.381, 9.486], [1.68, 7.152, 16.2], [8.62, 5.064, 6.757], [3.021, 6.167, 8.063], [9.479, 10.498, 11.778], [0.38, 2.131, 16.184], [6.208, 8.961, 10.996], [9.442, 2.482, 15.584], [8.886, 5.505, 13.057], [4.965, 7.505, 13.318], [10.381, 7.985, 11.675], [2.45, 4.68, 5.854], [6.457, 4.384, 8.086], [3.416, 8.642, 6.318], [3.221, 0.674, 7.496], [8.325, 5.823, 9.261], [1.993, 8.897, 7.114], [6.089, 3.212, 7.034], [8.576, 1.116, 15.659], [8.752, 9.887, 7.379], [2.376, 6.126, 6.548], [6.188, 8.374, 7.869], [5.011, 3.895, 6.031], [3.766, 0.454, 12.467], [2.37, 0.125, 13.232], [4.754, 1.206, 11.382], [9.232, 0.253, 6.079], [9.16, 8.995, 12.318], [9.998, 4.789, 13.948], [0.744, 7.982, 7.64], [3.233, 3.182, 7.849], [9.786, 8.64, 7.551], [0.814, 7.375, 9.122], [7.53, 5.58, 7.873], [8.826, 3.444, 6.658], [0.48, 1.343, 7.697], [0.002, 1.269, 6.137], [3.533, 9.895, 5.287], [1.458, 5.073, 10.071], [3.462, 3.5, 6.25], [7.404, 2.807, 6.187], [4.726, 8.61, 7.251], [8.807, 0.345, 8.698], [3.287, 2.171, 5.343], [6.061, 6.338, 13.262], [3.953, 1.818, 8.398], [10.247, 4.682, 18.391], [2.821, 0.724, 5.89], [8.12, 3.216, 18.929], [9.991, 2.781, 5.73], [3.945, 1.531, 9.986], [9.069, 2.975, 8.2], [1.464, 8.541, 11.348], [6.768, 6.92, 7.451], [9.789, 1.638, 8.757], [0.836, 6.633, 6.71], [8.73, 4.283, 17.885], [7.237, 9.408, 7.205], [5.929, 0.07, 11.081], [10.433, 1.836, 10.234], [9.536, 3.226, 14.141], [3.229, 7.18, 5.637], [1.272, 0.677, 5.376], [1.97, 9.074, 12.807], [8.525, 3.528, 16.466], [6.159, 8.501, 9.469], [4.144, 6.534, 18.722], [9.291, 8.706, 20.84], [6.013, 4.956, 20.261], [10.149, 5.324, 24.663], [2.092, 5.33, 24.703], [7.66, 3.582, 22.895], [4.225, 3.538, 20.01], [0.944, 0.075, 24.283], [6.935, 10.161, 19.932], [10.186, 3.574, 22.706], [2.093, 8.824, 24.703], [2.958, 4.284, 15.3], [4.893, 5.336, 24.644], [2.251, 0.921, 19.518], [3.524, 8.829, 23.168], [0.049, 4.044, 20.549], [2.083, 5.856, 14.649], [1.181, 9.784, 20.432], [4.895, 1.836, 24.646], [8.81, 4.916, 21.028], [10.186, 7.076, 22.707], [4.935, 7.081, 22.686], [3.558, 1.702, 21.043], [4.134, 8.792, 20.938], [8.777, 5.332, 23.191], [8.639, 1.886, 21.142], [8.776, 1.832, 23.19], [0.944, 7.077, 24.285], [7.662, 7.084, 22.895], [6.185, 0.084, 24.278], [4.894, 8.834, 24.642], [7.817, 8.83, 18.674], [0.945, 3.576, 24.285], [2.406, 0.076, 22.885], [4.934, 3.579, 22.69], [1.803, 0.316, 17.679], [6.804, 9.563, 17.212], [5.178, 1.609, 15.978], [6.186, 3.583, 24.278], [7.929, 5.657, 17.738], [4.235, 0.32, 18.859], [7.334, 5.334, 24.707], [3.521, 6.78, 13.679], [2.408, 3.579, 22.888], [10.149, 8.832, 24.662], [9.813, 0.294, 20.472], [5.14, 3.734, 18.109], [2.096, 1.826, 24.702], [3.665, 5.264, 21.061], [6.186, 7.084, 24.275], [6.505, 7.408, 19.328], [10.324, 5.507, 15.423], [0.145, 6.588, 17.331], [4.882, 6.897, 20.523], [0.889, 7.445, 18.909], [3.525, 1.829, 23.171], [7.336, 1.835, 24.713], [7.658, 0.086, 22.896], [7.298, 3.508, 20.757], [7.334, 8.835, 24.708], [3.524, 5.331, 23.17], [5.158, 0.135, 20.595], [2.405, 7.079, 22.883], [8.776, 8.835, 23.189], [0.953, 5.664, 20.846], [2.718, 2.85, 18.85], [5.522, 6.192, 16.215], [4.933, 0.082, 22.689], [10.154, 1.826, 24.659], [10.184, 0.072, 22.704], [0.608, 7.739, 20.788], [5.827, 5.628, 17.998], [9.102, 9.005, 13.908], [5.33, 8.623, 14.45], [7.743, 7.082, 15.057], [0.578, 1.943, 20.207], [5.439, 2.38, 12.193], [2.88, 2.213, 16.439], [9.27, 10.457, 18.591], [0.935, 5.021, 13.206], [9.331, 8.048, 17.219], [6.557, 1.447, 17.726], [5.409, 4.138, 14.148], [1.251, 1.113, 12.505], [10.476, 10.219, 16.412], [2.356, 0.294, 14.819], [5.872, 2.172, 20.232], [9.83, 5.616, 10.799], [6.554, 0.376, 14.033], [4.005, 8.641, 16.888]]}, "structure_after_r2SCAN": {"cell_angstrom": [10.5, 10.5, 30.0], "elements": "Si O O O O O Si O O O O O Si Si O Si O O O Si O O O Si O Si Si Si O O Si Si O Si Si Si O O O Si Si O Si O O Si O O O O O Si O Si O O O O Si O Si O Si O O O O O O O O O O O O O O O Hf Hf O O O O O Hf Hf Hf Hf O O O O O O O Hf O Hf Hf O Hf O Hf Hf O O O O O Hf O O O O O O Hf O O O Hf O O Hf Hf O Hf O O Hf O Hf Hf O Hf O O O O O O Hf Hf O O Ra O O La O O O La Ra O La O O La Ra Ra", "tags": "110111110011111110000100100001110110001000001000001010101010001011100111111222121221212111212211212222212221112112122112121111122212212211122211111111111111111111", "positions_angstrom": [[0.467, 0.613, 11.163], [5.132, 8.236, 11.853], [5.498, 1.942, 7.856], [7.793, 8.599, 11.588], [1.261, 9.898, 10.371], [2.613, 7.407, 10.67], [2.133, 6.354, 9.465], [1.862, 6.954, 16.14], [8.62, 5.064, 6.757], [3.021, 6.167, 8.063], [9.583, 10.466, 11.7], [0.752, 1.839, 16.235], [6.287, 8.915, 10.971], [9.849, 2.122, 15.525], [9.046, 5.07, 13.016], [5.173, 7.383, 13.261], [10.475, 7.933, 11.567], [2.45, 4.68, 5.854], [6.457, 4.384, 8.086], [3.416, 8.642, 6.318], [3.221, 0.674, 7.496], [8.326, 5.815, 9.256], [1.993, 8.897, 7.114], [6.089, 3.212, 7.034], [9.015, 0.746, 15.536], [8.752, 9.887, 7.379], [2.376, 6.126, 6.548], [6.188, 8.374, 7.869], [5.011, 3.895, 6.031], [3.927, 0.458, 12.459], [2.5, 0.075, 13.12], [4.889, 1.174, 11.326], [9.232, 0.253, 6.079], [9.284, 8.949, 12.204], [10.269, 4.478, 13.86], [0.744, 7.982, 7.64], [3.233, 3.182, 7.849], [9.786, 8.64, 7.551], [0.838, 7.364, 9.114], [7.53, 5.58, 7.873], [8.826, 3.444, 6.658], [0.48, 1.343, 7.697], [0.002, 1.269, 6.137], [3.533, 9.895, 5.287], [1.47, 5.045, 10.034], [3.462, 3.5, 6.25], [7.404, 2.807, 6.187], [4.726, 8.61, 7.251], [8.807, 0.345, 8.698], [3.287, 2.171, 5.343], [6.252, 6.231, 13.052], [3.953, 1.818, 8.398], [10.833, 4.218, 18.291], [2.821, 0.724, 5.89], [8.668, 2.857, 18.901], [9.991, 2.781, 5.73], [3.991, 1.496, 9.977], [9.069, 2.975, 8.2], [1.541, 8.512, 11.226], [6.768, 6.92, 7.451], [9.789, 1.638, 8.757], [0.836, 6.633, 6.71], [9.304, 3.861, 17.827], [7.237, 9.408, 7.205], [6.035, 0.019, 11.013], [10.474, 1.841, 10.213], [9.999, 2.881, 14.094], [3.229, 7.18, 5.637], [1.272, 0.677, 5.376], [2.084, 9.043, 12.668], [8.908, 3.124, 16.434], [6.174, 8.441, 9.458], [4.789, 6.197, 18.731], [9.933, 8.391, 20.973], [6.707, 4.628, 20.268], [10.886, 4.943, 24.638], [2.829, 4.948, 24.677], [8.397, 3.2, 22.869], [4.86, 3.188, 19.984], [1.681, -0.307, 24.258], [7.565, 9.828, 19.914], [10.923, 3.192, 22.681], [2.83, 8.442, 24.677], [3.155, 4.144, 15.242], [5.63, 4.954, 24.619], [2.878, 0.539, 19.433], [4.261, 8.447, 23.143], [0.719, 3.674, 20.429], [2.28, 5.696, 14.566], [1.823, 9.36, 20.317], [5.632, 1.454, 24.621], [9.505, 4.518, 20.995], [10.923, 6.694, 22.681], [5.672, 6.699, 22.66], [4.201, 1.331, 21.018], [4.821, 8.42, 20.962], [9.514, 4.95, 23.165], [9.294, 1.507, 21.118], [9.513, 1.45, 23.165], [1.681, 6.695, 24.26], [8.399, 6.702, 22.87], [6.922, -0.298, 24.253], [5.631, 8.452, 24.617], [8.301, 8.589, 18.488], [1.682, 3.194, 24.26], [3.143, -0.306, 22.859], [5.671, 3.198, 22.664], [2.371, 0.016, 17.597], [7.17, 9.333, 17.152], [5.491, 1.453, 15.92], [6.923, 3.201, 24.252], [8.636, 5.327, 17.658], [4.825, -0.093, 18.844], [8.071, 4.952, 24.682], [3.738, 6.675, 13.692], [3.145, 3.198, 22.862], [10.886, 8.451, 24.637], [10.416, -0.094, 20.412], [5.772, 3.436, 18.134], [2.832, 1.444, 24.677], [4.363, 4.907, 21.05], [6.923, 6.702, 24.249], [7.157, 7.057, 19.215], [10.562, 5.213, 15.323], [0.311, 6.265, 17.206], [5.588, 6.539, 20.492], [0.942, 7.047, 18.87], [4.262, 1.447, 23.145], [8.073, 1.454, 24.687], [8.395, -0.296, 22.871], [7.938, 3.132, 20.747], [8.07, 8.453, 24.683], [4.261, 4.949, 23.145], [5.792, -0.221, 20.557], [3.142, 6.697, 22.858], [9.513, 8.453, 23.164], [1.645, 5.276, 20.742], [3.347, 2.494, 18.824], [6.042, 5.844, 16.203], [5.67, -0.3, 22.664], [10.89, 1.444, 24.634], [10.921, -0.309, 22.678], [1.189, 7.369, 20.714], [6.461, 5.326, 17.956], [9.29, 8.919, 13.782], [5.623, 8.434, 14.416], [8.031, 6.921, 14.856], [1.204, 1.541, 20.158], [5.647, 2.345, 12.05], [3.201, 2.037, 16.344], [9.872, 10.049, 18.547], [1.145, 4.88, 13.086], [9.642, 7.824, 16.987], [6.934, 1.219, 17.579], [5.655, 4.012, 14.003], [1.4, 1.08, 12.391], [10.995, 9.894, 16.292], [2.462, 0.167, 14.714], [6.489, 1.826, 20.199], [9.842, 5.476, 10.77], [6.859, 0.207, 13.898], [4.43, 8.29, 16.812]]}, "run_times": ["melt and quench of 2 cells with the learned potential PET-MAD, 64 runs (162 atoms): 2,928 to 5,736 s each on 4 vCPUs (AMD EPYC, Intel Xeon).", "r²SCAN relaxation, 128 runs (162 atoms): 255 to 2,929 s each on 16 vCPUs (AMD EPYC, Intel Xeon).", "HSE06 single point, 4 runs (162 atoms): 498 to 577 s each on 16 vCPUs (AMD EPYC)."]}